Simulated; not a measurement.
{"formula": "YZrSi", "space_group": "P4/nmm", "property": "plasma frequency and Fermi velocity", "method": {"name": "r²SCAN", "program": "The DFT code and BoltzTraP2 26.3.1", "known_error": "In our tests on 28 metals, its plasma frequencies missed the measured ones by 13% in the median and were mostly too high, most of all in the magnets Fe and FeSn, at 1.7 and 2.6 times the measured."}, "notes": ["BoltzTraP2 interpolated the bands from 147 irreducible k-points. The sums over the Fermi surface are at 300 K, without spin–orbit coupling. The plasma frequency is Drude's, unscreened. All electrons are taken to have one mean free path λ, which isn't calculated. Correlations that make electrons heavier are left out.", "These are the figures of the magnetic order that is given, and can change much with that order."], "caution": "The crystal's structure or ground state is in some doubt; see the notes after the results.", "structure": {"origin_choice": 2, "cell": {"a": 4.183, "c": 7.839}, "sites": [["Y", "2c", 0.25, 0.25, 0.3488], ["Zr", "2a", 0.75, 0.25, 0], ["Si", "2c", 0.25, 0.25, 0.7436]], "relaxed_in": "r²SCAN", "starting_structure": "a calculated one from the Alexandria database"}, "values": {"plasma_frequency_eV": 2.9, "rms_fermi_velocity_1e5_m_per_s": 3.21, "resistivity_times_mean_free_path_1e-16_ohm_m2": 20.4, "lowest_plasma_frequency_eV": 1.7, "highest_plasma_frequency_eV": 3.34, "resistivity_times_mean_free_path_along_best_axis_1e-16_ohm_m2": 15.9, "resistivity_times_mean_free_path_along_worst_axis_1e-16_ohm_m2": 47.7, "spin_polarisation_of_current_percent": 7}, "ground_state": {"method": "r²SCAN", "program": "dft", "energy_above_hull_meV_per_atom": 44, "magnetic_order": "ferrimagnetic", "kind_of_order_is_decided_in_this_method": false}, "notes_on_the_results": {"notes": ["The plasma frequency is 3.34 eV in the ab plane and 1.70 along c, with a root mean square of 2.90.", "The resistivity times λ is 15.9 × 10⁻¹⁶ Ω m² in the ab plane and 47.7 along c, with a harmonic mean of 20.4.", "The mean plasma frequency is 2.12 eV for the spin of the positive moments and 1.98 eV for the spin of the negative moments, which add in squares. In these sums the two spins have 0.40 and 0.31 states per eV and atom, with root-mean-square velocities of 3.13 and 3.31 × 10⁵ m/s. With one relaxation time, the current's spin polarisation is 7%, in favour of the spin of the positive moments.", "The remaining notes are on the crystal's structure and ground state.", "The magnetic order is undecided, since the lowest states are too close to rank with confidence. DFT often gives a metal weak moments that the real one lacks, so this one's may not be real."]}, "run_times": {"this_property": ["r²SCAN single point with band energies, 3 runs (6 atoms, 648 k-points, spin-polarised): from 10 s (bands at 65 k-points) to 18 s (bands at 320 k-points) on 16 vCPUs (AMD EPYC), summing to 41 s.", "BoltzTraP2, band interpolation and Boltzmann transport, 2 runs (6 atoms, 12 bands): 4 s (65 irreducible k-points) and 5 s (147 irreducible k-points) on 4 vCPUs (AMD EPYC).", "Together these used 12 vCPU-minutes."]}}